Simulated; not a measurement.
{"formula": "Li6Hf2O7", "space_group": "C2/c", "property": "refractive index and optical absorption", "method": {"name": "r²SCAN by independent particles, moved to HSE06's gap, without excitons, local fields, phonons or spin–orbit coupling", "program": "dft", "known_error": "In our tests on 54 crystals with direct gaps over 1.2 eV, it missed the refractive index measured below the gap by 3% on average, while Abbe numbers were about a quarter too high, and absorption near the edge was often only half the measured."}, "notes": ["The remaining notes are on the crystal's structure and ground state.", "The gap in r²SCAN is typically 20 to 30% too narrow, by our tests."], "structure": {"cell": {"a": 10.366, "b": 5.948, "c": 10.122, "beta": 100.31}, "sites": [["Li", "8f", 0.0613, 0.1439, 0.0849], ["Li", "8f", 0.0663, 0.4006, 0.6022], ["Li", "8f", 0.2064, 0.1298, 0.8949], ["Hf", "8f", 0.1835, 0.3782, 0.3647], ["O", "4e", 0, 0.3481, 0.25], ["O", "8f", 0.1217, 0.3776, 0.9782], ["O", "8f", 0.133, 0.1323, 0.5021], ["O", "8f", 0.2486, 0.387, 0.7446]], "relaxed_in": "r²SCAN", "starting_structure": "a calculated one from the Materials Project"}, "values": {"refractive_index_at_long_wavelengths": 1.8, "electronic_permittivity": 3.25, "refractive_index_at_589_nm": 1.83, "refractive_index_at_589_nm_by_polarisation": {"nearly perpendicular to the bc plane": 1.82, "along b": 1.83, "at 4° from c": 1.84}, "birefringence_at_long_wavelengths": 0.019, "birefringence_at_589_nm": 0.02, "abbe_number": 48, "onset_of_direct_absorption_at_1_per_μm_eV": 6.11, "onset_above_band_gap_eV": 0.17, "onset_of_direct_absorption_at_10_per_μm_eV": 6.78, "direct_absorption_at_589_nm_per_μm": 0, "efficiency_of_an_ideal_solar_cell_0.5_μm_thick_by_direct_absorption_percent": 0.0}, "ground_state": {"method": "r²SCAN", "program": "dft", "energy_above_hull_meV_per_atom": 0, "magnetic_order": "none"}, "notes_on_the_results": {"notes": ["Every transition is moved up by 1.12 eV, which makes the least direct gap 5.94 eV, as in HSE06. That is also its band gap.", "The transition across r²SCAN's least direct gap, at Γ, is weak: its Kane energy 2|p|²/m is 0.32 eV, as a mean over polarisations. The first transition at that point whose mean Kane energy is 1 eV or more lies 0.79 eV higher.", "Some polarisation reaches 1 per μm at 6.03 eV, and at 6.16 eV all of them do, a spread of 0.13 eV. The first polarisation lies along b and the last at 49° from c, 90° apart.", "Up to 13 eV, the mean ε₂, smoothed by 0.1 eV, has peaks of 4.6 at 8.9 eV and 3.8 at 11.9 eV.", "The onsets share the error of HSE06's gap. In our tests on crystals other than halides to which it gave 4 to 6 eV, HSE06 missed 14 measured band gaps by 0.4 eV on average, nearly always too narrow, and 28 edges of absorption by as much, either way."]}, "run_times": {"this_property": ["HSE06 single point with band energies (30 atoms, 24 k-points, bands at 3 k-points): 47 s on 16 vCPUs (Intel Xeon Platinum 8488C).", "r²SCAN single point with independent-particle optics (30 atoms, 64 k-points, 206 bands, k·p interpolation between the k-points): 37 s on 16 vCPUs (Intel Xeon).", "r²SCAN single point with independent-particle optics (30 atoms, 64 k-points, 1 k-point for the optics, 70 empty bands): 20 s on 16 vCPUs (Intel Xeon).", "Together these used 28 vCPU-minutes."]}}